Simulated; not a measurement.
{"formula": "BiMnGeO5", "space_group": "C2/c", "property": "electric field gradients and quadrupole couplings", "method": {"name": "r²SCAN+U (U = 1.7 eV on Mn)", "program": "dft", "known_error": "In our tests on 74 crystals, none a known magnet or with a U, 83 quadrupole couplings lay typically 10% from the measured ones, but small ones can be far off, and in four salts with nearly degenerate d orbitals Fe's Mössbauer splittings were mostly 1.6 to 3 times too large."}, "notes": ["The gradients are for atoms at rest. Vzz is the tensor's principal value of largest size. A coupling is the size of eQVzz/h, for the isotope's tabulated quadrupole moment Q (Stone, IAEA, INDC(NDS)-0833, 2021, and for Bi arXiv:2503.19488). A site's number counts its element's sites in the structure's order. The gradients are calculated with harder PAW data than usual, which can change the gradients at elements other than Bi by about a tenth.", "Spin–orbit coupling is left out, which can move the gradients at and beside Bi. In our tests it moved some heavy elements' by next to nothing, and Bi's in Bi₂Se₃ by over half.", "The gradients are those of the magnetic state, whose order, uneven filling of the orbitals or slight distortion can give a site a gradient or an asymmetry that the structure's symmetry forbids. Where it makes a site's atoms differ, the largest is given. An NQR line leaves out the hyperfine field of that order, which would split it.", "The remaining notes are on the crystal's structure and ground state.", "In our tests on oxides, the gap in r²SCAN with a U missed measured ones by 0.5 eV on average, and was about as often too wide as too narrow.", "r²SCAN+U can choose the wrong magnetic order, or give one to a crystal that really has none."], "caution": "The crystal's structure or ground state is in some doubt; see the notes after the results.", "values": {"sites": {"Bi": {"Vzz_1e21_V_per_m2": -44.7, "asymmetry": 0.53, "Vzz_axis": "along b (towards a neighbouring O)", "isotope": "209Bi", "quadrupole_coupling_size_MHz": 457, "highest_NQR_line_MHz": 74.3}, "Mn": {"Vzz_1e21_V_per_m2": -1.48, "asymmetry": 0.63, "isotope": "55Mn", "quadrupole_coupling_size_MHz": 11.8, "highest_NQR_line_MHz": 3.32}, "Ge": {"Vzz_1e21_V_per_m2": 2.22, "asymmetry": 0.66, "isotope": "73Ge", "quadrupole_coupling_size_MHz": 10.5, "highest_NQR_line_MHz": 1.69}, "O1": {"Vzz_1e21_V_per_m2": -9.76, "asymmetry": 0.03, "isotope": "17O", "quadrupole_coupling_size_MHz": 6.04, "highest_NQR_line_MHz": 1.81}, "O2": {"Vzz_1e21_V_per_m2": 6.71, "asymmetry": 0.74, "isotope": "17O", "quadrupole_coupling_size_MHz": 4.15, "highest_NQR_line_MHz": 1.15}, "O3": {"Vzz_1e21_V_per_m2": 9.3, "asymmetry": 0.17, "isotope": "17O", "quadrupole_coupling_size_MHz": 5.75, "highest_NQR_line_MHz": 1.72}}}, "structure": {"cell": {"a": 6.609, "b": 9.536, "c": 6.959, "beta": 113.32}, "sites": [["Bi", "4e", 0, 0.3063, 0.25], ["Mn", "4a", 0, 0, 0], ["Ge", "4e", 0, 0.6619, 0.25], ["O", "4e", 0, 0.0797, 0.25], ["O", "8f", 0.1079, 0.2287, 0.6084], ["O", "8f", 0.1966, 0.4447, 0.9354]], "relaxed_in": "r²SCAN+U (U = 1.7 eV on Mn)", "starting_structure": "a calculated one from the Alexandria database"}, "ground_state": {"method": "r²SCAN+U", "program": "dft", "energy_above_hull_meV_per_atom": 16, "magnetic_order": "antiferromagnetic"}, "notes_on_the_results": {"notes": ["By Löwdin's projections, Bi's p orbital along the axis of Vzz holds 0.56 electrons, and the two across it 0.48 each on average. These counts move charge from anions to cations, so they compare only between sites with like neighbours, and to about 0.03 electron. In our tests an imbalance of under 0.2 electron followed the gradient poorly.", "The remaining notes are on the crystal's structure and ground state.", "The electrons with a U may settle in several states, and this is the lowest that a search found in this cell."]}, "run_times": {"this_property": ["r²SCAN+U single point with electric field gradients (32 atoms, 96 k-points, spin-polarised, 800 eV cutoff): 80 s on 16 vCPUs (AMD EPYC).", "r²SCAN+U single point (32 atoms, 96 k-points, spin-polarised): 43 s on 16 vCPUs (AMD EPYC).", "Together these used 33 vCPU-minutes."]}}